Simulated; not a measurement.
{"formula": "C10H10F2S2", "space_group": "P-1", "property": "effective masses", "method": {"name": "r²SCAN+rVV10 without spin–orbit coupling or phonons, as the bare bands' conductivity masses, averaged over each edge's carriers at 300 K", "program": "The DFT code and BoltzTraP2 26.3.1"}, "notes": ["A carrier's mass is the harmonic mean over directions.", "The distance to the next band is the least at one k-point, among the states within 0.1 eV of the edge.", "A density-of-states mass gives the effective density of states at 300 K, and can lie under the conductivity mass where a band isn't parabolic.", "Values are capped at 50 mₑ. A heavier mass is only rough, and the interpolation's noise can make it far too light.", "Coordinates of k are in the reciprocal axes of the conventional cell.", "The remaining notes are on the crystal's structure and ground state.", "In a crystal of molecules, the gap in r²SCAN+rVV10 was typically 35 to 45% narrower than by G₀W₀ in our tests."], "values": {"electron_mass_mₑ": 5.6, "electron_masses_by_direction_mₑ": {"at 19° from a": 3.1, "at 19° from the normal to the ac plane": 6.1, "at 4° from the normal to the ab plane": 20}, "electron_density_of_states_mass_mₑ": 4.6, "effective_density_of_conduction_states_at_300_K_per_cm3": 2.5e+20, "conduction_bottom_at": "zone-boundary point k = (0.5, 0.5, 0.5)", "distance_to_the_next_conduction_band_eV": 0.09, "hole_mass_mₑ": 12, "hole_masses_by_direction_mₑ": {"along a": 4.0, "at 3° from the normal to the ac plane": "over 50", "at 2° from the normal to the ab plane": "over 50"}, "hole_density_of_states_mass_mₑ": 10, "effective_density_of_valence_states_at_300_K_per_cm3": 7.9e+20, "valence_top_at": "zone-boundary point k = (0.5, 0, 0.5)", "distance_to_the_next_valence_band_eV": 0.11}, "structure": {"cell": {"a": 5.18, "b": 7.567, "c": 12.797, "alpha": 83.03, "beta": 84.33, "gamma": 75.15}, "sites": [["C", "2i", 0.0286, 0.4367, 0.2063], ["C", "2i", 0.0157, 0.4229, 0.7168], ["C", "2i", 0.0219, 0.0779, 0.6712], ["C", "2i", 0.1325, 0.1702, 0.0617], ["C", "2i", 0.1041, 0.6923, 0.9403], ["C", "2i", 0.1504, 0.5636, 0.8681], ["C", "2i", 0.2617, 0.2949, 0.204], ["C", "2i", 0.2517, 0.2755, 0.5362], ["C", "2i", 0.2527, 0.0841, 0.5888], ["C", "2i", 0.318, 0.1615, 0.1347], ["H", "2i", 0.0288, 0.9363, 0.7027], ["H", "2i", 0.0619, 0.3379, 0.4999], ["H", "2i", 0.1567, 0.5451, 0.3311], ["H", "2i", 0.1716, 0.8628, 0.3627], ["H", "2i", 0.1734, 0.0687, 0.0055], ["H", "2i", 0.2501, 0.682, 0.9973], ["H", "2i", 0.2368, -0.0008, 0.5271], ["H", "2i", 0.4125, 0.2711, 0.4739], ["H", "2i", 0.4425, 0.0215, 0.6242], ["H", "2i", 0.4998, 0.0523, 0.1404], ["S", "2i", 0.0274, 0.1959, 0.7857], ["S", "2i", 0.3077, 0.4302, 0.6246], ["F", "2i", 0.3793, 0.4308, 0.8702], ["F", "2i", 0.4422, 0.2861, 0.275]], "relaxed_in": "r²SCAN+rVV10", "starting_structure": "a measured one from the Crystallography Open Database"}, "ground_state": {"method": "r²SCAN+rVV10", "program": "dft", "energy_above_hull_meV_per_atom": 178, "magnetic_order": "none"}, "notes_on_the_results": {"notes": ["The valence band comes within 0.02 eV of its top at the zone-boundary point k = (0.5, 0.5, 0.5) too.", "Holes, whose edge lies at the zone-boundary point k = (0.5, 0, 0.5): 3.97 mₑ along a, 140 at 3° from the normal to the ac plane and 860 at 2° from the normal to the ab plane, with a harmonic mean of 11.5. Their band comes within 0.02 eV of that edge at the zone-boundary point k = (0.5, 0.5, 0.5), where the gap counts as direct. Their density-of-states mass, with all bands and valleys, is 9.98 mₑ. At the edge's own wavevector, the next band lies 0.25 eV lower. Among the states within 0.1 eV of the edge, that vertical distance falls to about 0.11 eV.", "The remaining notes are on the crystal's structure and ground state.", "Its volume ends 8% smaller than in the measured structure from which it began. The calculation leaves out thermal and zero-point expansion."], "on_the_method": {"known_error": "We have no test on crystals of molecules or on bands as narrow as its electrons' and holes', whose masses depend strongly on the functional, and whose real carriers often hop as small polarons."}}, "run_times": {"this_property": ["r²SCAN+rVV10 single point with band energies, 5 runs (48 atoms, 24 k-points): from 6 s (bands at 1 k-point) to 37 s (bands at 320 k-points) on 16 vCPUs (AMD EPYC), summing to 1.8 min.", "BoltzTraP2, band interpolation and Boltzmann transport (48 atoms, 6 bands, 277 irreducible k-points): 3 s on 4 vCPUs (Intel Xeon).", "Together these used 29 vCPU-minutes."]}}